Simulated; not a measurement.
{"material": "monolayer PdSe₂ on Zn(0001)", "family": "contacts to monolayer semiconductors", "design": {"channel": "PdSe2", "contact": "Zn", "face": null}, "system": "monolayer PdSe₂ on Zn(0001)", "channel": "PdSe₂", "contact": "Zn", "contact_structure": "hcp", "contact_face": "(0001)", "method": "One unstrained sheet on a slab of the contact, relaxed in r²SCAN+rVV10 by our DFT code, with 0.1 eV of Gaussian smearing, from a structure that the learned potential PET-MAD had chosen and relaxed. The free sheet's HSE06 band edges, with spin–orbit shifts from r²SCAN in VASP, are placed by the electrostatic potential at the sheet's innermost atoms. The values are the cells' weighted mean.", "check_against_measurements": {"summary": "Against published spectra of 18 monolayers on clean conductors (such as those of Bruix et al.), hole barriers were 0.20 eV off (root mean square, and 0.64 at worst), and the change from one channel to another 0.13 eV off, while three monolayer transistors' electron barriers (Xing et al. and Liu et al.) were 0.16 to 0.63 eV under the calculated ones. The change from one contact to another is much less sure: in those spectra it was 0.23 eV off, no better than predicting no change (0.20), and in devices, mostly of thicker flakes that were calculated as one sheet, it was 0.34 eV off against 0.42, a gain that rests on one laboratory's series, with only 5 of 14 large calculated changes measured at half their size or more. One more measured contact gave no result, as its relaxation didn't settle. A later comparison, with one spectrum each of MoSSe, WSSe, PtTe₂, phosphorene, arsenene and PbI₂ (such as that of Sakano et al.), was worse: their hole barriers were 0.38 eV off (0.73 for phosphorene), and a change of channel 0.41 eV, against 0.73 for predicting none. Beyond those, only the dichalcogenides of Mo and W, PtSe₂, InSe and GaSe were compared. The other properties, the metallic compounds and most of the other contacts weren't.", "properties": {"electron barrier": {"bar": "missed, with an error of 0.23 eV in a change of contact in spectra, against 0.20 for predicting no change, though it met the bar in devices and, over all the spectra, for a change of channel", "least_change_taken_as_resolved": "0.45 eV"}, "hole barrier": {"bar": "missed, with an error of 0.23 eV in a change of contact in spectra, against 0.20 for predicting no change, though it met the bar in devices and, over all the spectra, for a change of channel", "least_change_taken_as_resolved": "0.45 eV"}}, "failed": {"a barrier's change between two contacts, against spectra": "an error in a change of 0.23 eV, against a bar of 0.40 and 0.20 for predicting no change, though it beat that against devices"}}, "limits": "This is an ideal, clean and static contact to an undoped sheet, unlike a metal that is evaporated straight onto one. The free sheet's edges are moved rigidly, which leaves out the contact's screening of the gap and the mixing of their states. Barriers read from transistors can be far lower. Only pure Fe, Co and Ni have spin, and no charge density wave is looked for, though a contact's free top layer can relax into one. The sheet can shift one thin slab's work function by up to about 0.3 eV.", "definitions": "The electron barrier is the sheet's conduction edge less the Fermi level, and the hole barrier the Fermi level less its valence edge. The spacing is between the two facing planes of atoms. The work of separation parts the two without letting either relax.", "free_sheet": {"structure": "pentagonal", "lattice_A": [5.642, 5.847], "ionisation_energy_eV": 5.971, "electron_affinity_eV": 3.726}, "values": {"electron_barrier_eV": 0.756, "hole_barrier_eV": 1.489, "work_function_of_slab_underside_eV": 4.33, "vacuum_level_change_on_adding_sheet_eV": 0.212, "rigid_work_of_separation_J_per_m2": 0.495, "spacing_between_outer_planes_A": 2.84}, "cells": [{"contact_thickness": "4 planes", "contact_strains": [0.0265, -0.0109], "area_A2": 197.9, "weight": 0.5, "values": {"electron_barrier_eV": 0.791, "hole_barrier_eV": 1.454, "work_function_of_slab_underside_eV": 4.386, "vacuum_level_change_on_adding_sheet_eV": 0.192, "rigid_work_of_separation_J_per_m2": 0.477, "spacing_between_outer_planes_A": 2.85}, "largest_force_eV_per_A": 0.033, "structure_from_learned_potential": {"cell_A": [[11.283, 0.0, 0.0], [0.0, 17.54, 0.0], [0.0, 0.0, 25.748]], "symbols": ["Se", "Se", "Pd", "Pd", "Se", "Se", "Se", "Se", "Pd", "Pd", "Se", "Se", "Se", "Se", "Pd", "Pd", "Se", "Se", "Se", "Se", "Pd", "Pd", "Se", "Se", "Se", "Se", "Pd", "Pd", "Se", "Se", "Se", "Se", "Pd", "Pd", "Se", "Se", "Zn", "Zn", "Zn", "Zn", "Zn", "Zn", "Zn", "Zn", "Zn", "Zn", "Zn", "Zn", "Zn", "Zn", "Zn", "Zn", "Zn", "Zn", "Zn", "Zn", "Zn", "Zn", "Zn", "Zn", "Zn", "Zn", "Zn", "Zn", "Zn", "Zn", "Zn", "Zn", "Zn", "Zn", "Zn", "Zn", "Zn", "Zn", "Zn", "Zn", "Zn", "Zn", "Zn", "Zn", "Zn", "Zn", "Zn", "Zn", "Zn", "Zn", "Zn", "Zn", "Zn", "Zn", "Zn", "Zn", "Zn", "Zn", "Zn", "Zn", "Zn", "Zn", "Zn", "Zn", "Zn", "Zn", "Zn", "Zn", "Zn", "Zn", "Zn", "Zn", "Zn", "Zn", "Zn", "Zn", "Zn", "Zn", "Zn", "Zn", "Zn", "Zn", "Zn", "Zn", "Zn", "Zn", "Zn", "Zn", "Zn", "Zn", "Zn", "Zn", "Zn", "Zn", "Zn", "Zn", "Zn", "Zn", "Zn", "Zn", "Zn", "Zn", "Zn", "Zn", "Zn", "Zn", "Zn", "Zn", "Zn", "Zn", "Zn", "Zn", "Zn", "Zn", "Zn", "Zn", "Zn", "Zn", "Zn", "Zn", "Zn", "Zn", "Zn", "Zn", "Zn", "Zn", "Zn", "Zn", "Zn", "Zn", "Zn", "Zn"], "positions_A": [[9.804, 9.394, 18.607], [11.445, 12.348, 18.733], [12.01, 10.133, 17.855], [14.869, 13.091, 17.799], [12.603, 13.745, 17.162], [14.201, 10.864, 17.111], [9.832, 15.293, 18.748], [11.461, 18.243, 18.669], [12.027, 15.998, 17.921], [14.89, 18.934, 17.902], [12.684, 19.605, 17.116], [14.231, 16.707, 17.148], [9.848, 21.149, 18.64], [11.406, 24.058, 18.599], [12.046, 21.847, 17.821], [14.9, 24.772, 17.873], [12.68, 25.426, 17.111], [14.304, 22.514, 17.16], [15.522, 9.482, 18.56], [17.094, 12.367, 18.512], [17.693, 10.152, 17.68], [20.547, 13.074, 17.9], [18.365, 13.784, 17.065], [19.972, 10.85, 17.071], [15.495, 15.291, 18.6], [17.086, 18.2, 18.695], [17.699, 15.998, 17.827], [20.544, 18.918, 17.86], [18.294, 19.62, 17.203], [19.948, 16.66, 17.158], [15.476, 21.155, 18.743], [17.118, 24.109, 18.692], [17.675, 21.855, 17.927], [20.511, 24.733, 17.711], [18.254, 25.411, 17.023], [19.881, 22.458, 17.068], [-0.006, -0.008, 14.159], [2.041, 1.599, 14.381], [1.712, 4.284, 14.199], [1.362, 6.954, 14.551], [1.001, 9.605, 14.164], [0.666, 12.217, 14.284], [0.332, 14.91, 14.259], [4.457, 0.552, 14.18], [4.119, 3.185, 14.204], [3.785, 5.878, 14.373], [3.445, 8.504, 14.159], [3.092, 11.15, 14.465], [2.739, 13.818, 14.189], [2.403, 16.472, 14.448], [6.486, 2.123, 14.61], [6.15, 4.791, 14.187], [5.836, 7.443, 14.58], [5.49, 10.102, 14.256], [5.119, 12.742, 14.196], [4.794, 15.409, 14.186], [8.89, 1.085, 14.187], [8.557, 3.743, 14.466], [8.214, 6.38, 14.092], [7.88, 9.045, 14.069], [7.53, 11.705, 14.086], [7.186, 14.371, 14.271], [6.836, 17.025, 14.178], [10.926, 2.683, 14.201], [10.63, 5.349, 14.197], [10.249, 7.997, 14.226], [9.892, 10.641, 14.629], [9.58, 13.313, 14.208], [9.236, 15.956, 14.644], [0.57, 1.417, 11.795], [2.621, 3.012, 11.795], [2.279, 5.669, 11.795], [1.938, 8.327, 11.795], [1.596, 10.984, 11.795], [1.254, 13.642, 11.795], [0.912, 16.299, 11.795], [5.015, 1.949, 11.795], [4.673, 4.606, 11.795], [4.331, 7.264, 11.795], [3.989, 9.921, 11.795], [3.647, 12.579, 11.795], [3.305, 15.236, 11.795], [2.963, 0.354, 11.795], [7.066, 3.543, 11.795], [6.724, 6.201, 11.795], [6.382, 8.858, 11.795], [6.04, 11.516, 11.795], [5.698, 14.174, 11.795], [5.357, 16.831, 11.795], [9.46, 2.48, 11.795], [9.118, 5.138, 11.795], [8.776, 7.795, 11.795], [8.434, 10.453, 11.795], [8.092, 13.11, 11.795], [7.75, 15.768, 11.795], [7.408, 0.886, 11.795], [0.228, 4.075, 11.795], [11.169, 6.732, 11.795], [10.827, 9.39, 11.795], [10.485, 12.047, 11.795], [10.143, 14.705, 11.795], [9.802, 17.362, 11.795], [0.0, 0.0, 9.416], [2.052, 1.594, 9.416], [1.71, 4.252, 9.416], [1.368, 6.91, 9.416], [1.026, 9.567, 9.416], [0.684, 12.225, 9.416], [0.342, 14.882, 9.416], [4.445, 0.532, 9.416], [4.103, 3.189, 9.416], [3.761, 5.847, 9.416], [3.419, 8.504, 9.416], [3.077, 11.162, 9.416], [2.735, 13.819, 9.416], [2.393, 16.477, 9.416], [6.496, 2.126, 9.416], [6.154, 4.784, 9.416], [5.812, 7.441, 9.416], [5.471, 10.099, 9.416], [5.129, 12.756, 9.416], [4.787, 15.414, 9.416], [8.89, 1.063, 9.416], [8.548, 3.72, 9.416], [8.206, 6.378, 9.416], [7.864, 9.036, 9.416], [7.522, 11.693, 9.416], [7.18, 14.351, 9.416], [6.838, 17.008, 9.416], [10.941, 2.658, 9.416], [10.599, 5.315, 9.416], [10.257, 7.973, 9.416], [9.916, 10.63, 9.416], [9.574, 13.288, 9.416], [9.232, 15.945, 9.416], [0.57, 1.417, 7.0], [2.621, 3.012, 7.0], [2.279, 5.669, 7.0], [1.938, 8.327, 7.0], [1.596, 10.984, 7.0], [1.254, 13.642, 7.0], [0.912, 16.299, 7.0], [5.015, 1.949, 7.0], [4.673, 4.606, 7.0], [4.331, 7.264, 7.0], [3.989, 9.921, 7.0], [3.647, 12.579, 7.0], [3.305, 15.236, 7.0], [2.963, 0.354, 7.0], [7.066, 3.543, 7.0], [6.724, 6.201, 7.0], [6.382, 8.858, 7.0], [6.04, 11.516, 7.0], [5.698, 14.174, 7.0], [5.357, 16.831, 7.0], [9.46, 2.48, 7.0], [9.118, 5.138, 7.0], [8.776, 7.795, 7.0], [8.434, 10.453, 7.0], [8.092, 13.11, 7.0], [7.75, 15.768, 7.0], [7.408, 0.886, 7.0], [0.228, 4.075, 7.0], [11.169, 6.732, 7.0], [10.827, 9.39, 7.0], [10.485, 12.047, 7.0], [10.143, 14.705, 7.0], [9.802, 17.362, 7.0]]}, "structure_after_dft": {"cell_A": [[11.283, 0.0, 0.0], [0.0, 17.54, 0.0], [0.0, 0.0, 25.748]], "symbols": ["Se", "Se", "Pd", "Pd", "Se", "Se", "Se", "Se", "Pd", "Pd", "Se", "Se", "Se", "Se", "Pd", "Pd", "Se", "Se", "Se", "Se", "Pd", "Pd", "Se", "Se", "Se", "Se", "Pd", "Pd", "Se", "Se", "Se", "Se", "Pd", "Pd", "Se", "Se", "Zn", "Zn", "Zn", "Zn", "Zn", "Zn", "Zn", "Zn", "Zn", "Zn", "Zn", "Zn", "Zn", "Zn", "Zn", "Zn", "Zn", "Zn", "Zn", "Zn", "Zn", "Zn", "Zn", "Zn", "Zn", "Zn", "Zn", "Zn", "Zn", "Zn", "Zn", "Zn", "Zn", "Zn", "Zn", "Zn", "Zn", "Zn", "Zn", "Zn", "Zn", "Zn", "Zn", "Zn", "Zn", "Zn", "Zn", "Zn", "Zn", "Zn", "Zn", "Zn", "Zn", "Zn", "Zn", "Zn", "Zn", "Zn", "Zn", "Zn", "Zn", "Zn", "Zn", "Zn", "Zn", "Zn", "Zn", "Zn", "Zn", "Zn", "Zn", "Zn", "Zn", "Zn", "Zn", "Zn", "Zn", "Zn", "Zn", "Zn", "Zn", "Zn", "Zn", "Zn", "Zn", "Zn", "Zn", "Zn", "Zn", "Zn", "Zn", "Zn", "Zn", "Zn", "Zn", "Zn", "Zn", "Zn", "Zn", "Zn", "Zn", "Zn", "Zn", "Zn", "Zn", "Zn", "Zn", "Zn", "Zn", "Zn", "Zn", "Zn", "Zn", "Zn", "Zn", "Zn", "Zn", "Zn", "Zn", "Zn", "Zn", "Zn", "Zn", "Zn", "Zn", "Zn", "Zn", "Zn", "Zn", "Zn", "Zn", "Zn"], "positions_A": [[9.827, 9.379, 18.56], [11.443, 12.305, 18.688], [12.027, 10.121, 17.77], [14.885, 13.089, 17.707], [12.601, 13.757, 17.147], [14.212, 10.871, 17.008], [9.833, 15.27, 18.713], [11.421, 18.214, 18.673], [12.027, 15.99, 17.908], [14.892, 18.924, 17.83], [12.656, 19.593, 17.123], [14.219, 16.699, 17.115], [9.839, 21.115, 18.629], [11.397, 24.042, 18.587], [12.032, 21.834, 17.812], [14.895, 24.762, 17.761], [12.654, 25.404, 17.037], [14.28, 22.505, 17.12], [15.545, 9.457, 18.438], [17.094, 12.337, 18.424], [17.709, 10.148, 17.55], [20.562, 13.061, 17.833], [18.384, 13.788, 17.01], [20.011, 10.836, 16.991], [15.535, 15.272, 18.532], [17.095, 18.19, 18.579], [17.714, 16.004, 17.717], [20.545, 18.909, 17.768], [18.299, 19.618, 17.07], [19.989, 16.645, 17.061], [15.506, 21.126, 18.663], [17.096, 24.077, 18.598], [17.683, 21.848, 17.808], [20.523, 24.732, 17.656], [18.266, 25.397, 16.933], [19.918, 22.456, 17.025], [0.018, -0.006, 14.148], [2.06, 1.599, 14.243], [1.718, 4.266, 14.18], [1.368, 6.937, 14.327], [1.014, 9.583, 14.145], [0.684, 12.224, 14.165], [0.35, 14.892, 14.188], [4.464, 0.54, 14.158], [4.121, 3.184, 14.173], [3.783, 5.853, 14.24], [3.447, 8.496, 14.145], [3.094, 11.142, 14.274], [2.755, 13.815, 14.176], [2.419, 16.468, 14.286], [6.507, 2.124, 14.369], [6.164, 4.784, 14.22], [5.831, 7.441, 14.328], [5.495, 10.098, 14.221], [5.125, 12.746, 14.148], [4.807, 15.407, 14.157], [8.914, 1.07, 14.173], [8.568, 3.731, 14.234], [8.224, 6.377, 14.082], [7.882, 9.045, 14.044], [7.524, 11.696, 14.062], [7.186, 14.345, 14.186], [6.843, 17.007, 14.163], [10.948, 2.67, 14.161], [10.63, 5.331, 14.154], [10.249, 7.984, 14.193], [9.912, 10.64, 14.356], [9.584, 13.297, 14.212], [9.241, 15.945, 14.406], [0.57, 1.417, 11.794], [2.621, 3.012, 11.794], [2.279, 5.669, 11.794], [1.938, 8.327, 11.794], [1.596, 10.984, 11.794], [1.254, 13.642, 11.794], [0.912, 16.299, 11.794], [5.015, 1.949, 11.794], [4.673, 4.606, 11.794], [4.331, 7.264, 11.794], [3.989, 9.921, 11.794], [3.647, 12.579, 11.794], [3.305, 15.236, 11.794], [2.963, 0.354, 11.794], [7.066, 3.543, 11.794], [6.724, 6.201, 11.794], [6.382, 8.858, 11.794], [6.04, 11.516, 11.794], [5.698, 14.174, 11.794], [5.357, 16.831, 11.794], [9.46, 2.48, 11.794], [9.118, 5.138, 11.794], [8.776, 7.795, 11.794], [8.434, 10.453, 11.794], [8.092, 13.11, 11.794], [7.75, 15.768, 11.794], [7.408, 0.886, 11.794], [0.228, 4.075, 11.794], [11.169, 6.732, 11.794], [10.827, 9.39, 11.794], [10.485, 12.047, 11.794], [10.143, 14.705, 11.794], [9.802, 17.362, 11.794], [0.0, 0.0, 9.478], [2.052, 1.594, 9.478], [1.71, 4.252, 9.478], [1.368, 6.91, 9.478], [1.026, 9.567, 9.478], [0.684, 12.225, 9.478], [0.342, 14.882, 9.478], [4.445, 0.532, 9.478], [4.103, 3.189, 9.478], [3.761, 5.847, 9.478], [3.419, 8.504, 9.478], [3.077, 11.162, 9.478], [2.735, 13.819, 9.478], [2.393, 16.477, 9.478], [6.496, 2.126, 9.478], [6.154, 4.784, 9.478], [5.812, 7.441, 9.478], [5.471, 10.099, 9.478], [5.129, 12.756, 9.478], [4.787, 15.414, 9.478], [8.89, 1.063, 9.478], [8.548, 3.72, 9.478], [8.206, 6.378, 9.478], [7.864, 9.036, 9.478], [7.522, 11.693, 9.478], [7.18, 14.351, 9.478], [6.838, 17.008, 9.478], [10.941, 2.658, 9.478], [10.599, 5.315, 9.478], [10.257, 7.973, 9.478], [9.916, 10.63, 9.478], [9.574, 13.288, 9.478], [9.232, 15.945, 9.478], [0.57, 1.417, 7.101], [2.621, 3.012, 7.101], [2.279, 5.669, 7.101], [1.938, 8.327, 7.101], [1.596, 10.984, 7.101], [1.254, 13.642, 7.101], [0.912, 16.299, 7.101], [5.015, 1.949, 7.101], [4.673, 4.606, 7.101], [4.331, 7.264, 7.101], [3.989, 9.921, 7.101], [3.647, 12.579, 7.101], [3.305, 15.236, 7.101], [2.963, 0.354, 7.101], [7.066, 3.543, 7.101], [6.724, 6.201, 7.101], [6.382, 8.858, 7.101], [6.04, 11.516, 7.101], [5.698, 14.174, 7.101], [5.357, 16.831, 7.101], [9.46, 2.48, 7.101], [9.118, 5.138, 7.101], [8.776, 7.795, 7.101], [8.434, 10.453, 7.101], [8.092, 13.11, 7.101], [7.75, 15.768, 7.101], [7.408, 0.886, 7.101], [0.228, 4.075, 7.101], [11.169, 6.732, 7.101], [10.827, 9.39, 7.101], [10.485, 12.047, 7.101], [10.143, 14.705, 7.101], [9.802, 17.362, 7.101]]}}, {"contact_thickness": "5 planes", "contact_strains": [0.0265, -0.0109], "area_A2": 197.9, "weight": 0.5, "values": {"electron_barrier_eV": 0.72, "hole_barrier_eV": 1.525, "work_function_of_slab_underside_eV": 4.274, "vacuum_level_change_on_adding_sheet_eV": 0.231, "rigid_work_of_separation_J_per_m2": 0.513, "spacing_between_outer_planes_A": 2.831}, "largest_force_eV_per_A": 0.037, "structure_from_learned_potential": {"cell_A": [[11.283, 0.0, 0.0], [0.0, 17.54, 0.0], [0.0, 0.0, 28.09]], "symbols": ["Se", "Se", "Pd", "Pd", "Se", "Se", "Se", "Se", "Pd", "Pd", "Se", "Se", "Se", "Se", "Pd", "Pd", "Se", "Se", "Se", "Se", "Pd", "Pd", "Se", "Se", "Se", "Se", "Pd", "Pd", "Se", "Se", "Se", "Se", "Pd", "Pd", "Se", "Se", "Zn", "Zn", "Zn", "Zn", "Zn", "Zn", "Zn", "Zn", "Zn", "Zn", "Zn", "Zn", "Zn", "Zn", "Zn", "Zn", "Zn", "Zn", "Zn", "Zn", "Zn", "Zn", "Zn", "Zn", "Zn", "Zn", "Zn", "Zn", "Zn", "Zn", "Zn", "Zn", "Zn", "Zn", "Zn", "Zn", "Zn", "Zn", "Zn", "Zn", "Zn", "Zn", "Zn", "Zn", "Zn", "Zn", "Zn", "Zn", "Zn", "Zn", "Zn", "Zn", "Zn", "Zn", "Zn", "Zn", "Zn", "Zn", "Zn", "Zn", "Zn", "Zn", "Zn", "Zn", "Zn", "Zn", "Zn", "Zn", "Zn", "Zn", "Zn", "Zn", "Zn", "Zn", "Zn", "Zn", "Zn", "Zn", "Zn", "Zn", "Zn", "Zn", "Zn", "Zn", "Zn", "Zn", "Zn", "Zn", "Zn", "Zn", "Zn", "Zn", "Zn", "Zn", "Zn", "Zn", "Zn", "Zn", "Zn", "Zn", "Zn", "Zn", "Zn", "Zn", "Zn", "Zn", "Zn", "Zn", "Zn", "Zn", "Zn", "Zn", "Zn", "Zn", "Zn", "Zn", "Zn", "Zn", "Zn", "Zn", "Zn", "Zn", "Zn", "Zn", "Zn", "Zn", "Zn", "Zn", "Zn", "Zn", "Zn", "Zn", "Zn", "Zn", "Zn", "Zn", "Zn", "Zn", "Zn", "Zn", "Zn", "Zn", "Zn", "Zn", "Zn", "Zn", "Zn", "Zn", "Zn", "Zn", "Zn", "Zn", "Zn", "Zn", "Zn", "Zn", "Zn", "Zn", "Zn", "Zn", "Zn", "Zn", "Zn", "Zn", "Zn"], "positions_A": [[9.802, 9.396, 20.941], [11.446, 12.349, 21.07], [12.009, 10.133, 20.193], [14.869, 13.091, 20.129], [12.602, 13.745, 19.496], [14.197, 10.865, 19.441], [9.835, 15.295, 21.088], [11.461, 18.243, 21.004], [12.029, 15.998, 20.256], [14.891, 18.936, 20.25], [12.689, 19.609, 19.459], [14.233, 16.71, 19.487], [9.849, 21.15, 20.98], [11.405, 24.061, 20.938], [12.047, 21.85, 20.164], [14.901, 24.773, 20.205], [12.68, 25.427, 19.448], [14.306, 22.514, 19.502], [15.526, 9.484, 20.884], [17.093, 12.366, 20.841], [17.696, 10.154, 20.003], [20.549, 13.076, 20.238], [18.369, 13.789, 19.403], [19.976, 10.855, 19.403], [15.496, 15.288, 20.936], [17.086, 18.199, 21.041], [17.699, 15.999, 20.168], [20.545, 18.919, 20.199], [18.292, 19.619, 19.546], [19.948, 16.662, 19.498], [15.477, 21.158, 21.09], [17.119, 24.112, 21.026], [17.675, 21.855, 20.269], [20.511, 24.734, 20.044], [18.256, 25.411, 19.353], [19.879, 22.456, 19.408], [-0.006, -0.006, 16.496], [2.038, 1.602, 16.74], [1.712, 4.284, 16.542], [1.363, 6.958, 16.893], [0.998, 9.606, 16.502], [0.664, 12.221, 16.634], [0.331, 14.912, 16.604], [4.454, 0.554, 16.52], [4.117, 3.185, 16.545], [3.783, 5.877, 16.725], [3.445, 8.505, 16.496], [3.088, 11.151, 16.798], [2.737, 13.82, 16.527], [2.402, 16.474, 16.796], [6.484, 2.123, 16.957], [6.15, 4.79, 16.529], [5.835, 7.441, 16.918], [5.489, 10.104, 16.613], [5.116, 12.744, 16.536], [4.792, 15.412, 16.526], [8.887, 1.087, 16.529], [8.557, 3.746, 16.826], [8.214, 6.379, 16.428], [7.879, 9.047, 16.405], [7.528, 11.708, 16.424], [7.182, 14.372, 16.627], [6.835, 17.027, 16.517], [10.924, 2.686, 16.541], [10.631, 5.35, 16.536], [10.247, 7.996, 16.576], [9.891, 10.643, 16.967], [9.577, 13.316, 16.548], [9.235, 15.96, 16.984], [0.57, 1.417, 14.131], [2.621, 3.012, 14.131], [2.279, 5.669, 14.131], [1.938, 8.327, 14.131], [1.596, 10.984, 14.131], [1.254, 13.642, 14.131], [0.912, 16.299, 14.131], [5.015, 1.949, 14.131], [4.673, 4.606, 14.131], [4.331, 7.264, 14.131], [3.989, 9.921, 14.131], [3.647, 12.579, 14.131], [3.305, 15.236, 14.131], [2.963, 0.354, 14.131], [7.066, 3.543, 14.131], [6.724, 6.201, 14.131], [6.382, 8.858, 14.131], [6.04, 11.516, 14.131], [5.698, 14.174, 14.131], [5.357, 16.831, 14.131], [9.46, 2.48, 14.131], [9.118, 5.138, 14.131], [8.776, 7.795, 14.131], [8.434, 10.453, 14.131], [8.092, 13.11, 14.131], [7.75, 15.768, 14.131], [7.408, 0.886, 14.131], [0.228, 4.075, 14.131], [11.169, 6.732, 14.131], [10.827, 9.39, 14.131], [10.485, 12.047, 14.131], [10.143, 14.705, 14.131], [9.802, 17.362, 14.131], [0.0, 0.0, 11.759], [2.052, 1.594, 11.759], [1.71, 4.252, 11.759], [1.368, 6.91, 11.759], [1.026, 9.567, 11.759], [0.684, 12.225, 11.759], [0.342, 14.882, 11.759], [4.445, 0.532, 11.759], [4.103, 3.189, 11.759], [3.761, 5.847, 11.759], [3.419, 8.504, 11.759], [3.077, 11.162, 11.759], [2.735, 13.819, 11.759], [2.393, 16.477, 11.759], [6.496, 2.126, 11.759], [6.154, 4.784, 11.759], [5.812, 7.441, 11.759], [5.471, 10.099, 11.759], [5.129, 12.756, 11.759], [4.787, 15.414, 11.759], [8.89, 1.063, 11.759], [8.548, 3.72, 11.759], [8.206, 6.378, 11.759], [7.864, 9.036, 11.759], [7.522, 11.693, 11.759], [7.18, 14.351, 11.759], [6.838, 17.008, 11.759], [10.941, 2.658, 11.759], [10.599, 5.315, 11.759], [10.257, 7.973, 11.759], [9.916, 10.63, 11.759], [9.574, 13.288, 11.759], [9.232, 15.945, 11.759], [0.57, 1.417, 9.411], [2.621, 3.012, 9.411], [2.279, 5.669, 9.411], [1.938, 8.327, 9.411], [1.596, 10.984, 9.411], [1.254, 13.642, 9.411], [0.912, 16.299, 9.411], [5.015, 1.949, 9.411], [4.673, 4.606, 9.411], [4.331, 7.264, 9.411], [3.989, 9.921, 9.411], [3.647, 12.579, 9.411], [3.305, 15.236, 9.411], [2.963, 0.354, 9.411], [7.066, 3.543, 9.411], [6.724, 6.201, 9.411], [6.382, 8.858, 9.411], [6.04, 11.516, 9.411], [5.698, 14.174, 9.411], [5.357, 16.831, 9.411], [9.46, 2.48, 9.411], [9.118, 5.138, 9.411], [8.776, 7.795, 9.411], [8.434, 10.453, 9.411], [8.092, 13.11, 9.411], [7.75, 15.768, 9.411], [7.408, 0.886, 9.411], [0.228, 4.075, 9.411], [11.169, 6.732, 9.411], [10.827, 9.39, 9.411], [10.485, 12.047, 9.411], [10.143, 14.705, 9.411], [9.802, 17.362, 9.411], [0.0, 0.0, 7.0], [2.052, 1.594, 7.0], [1.71, 4.252, 7.0], [1.368, 6.91, 7.0], [1.026, 9.567, 7.0], [0.684, 12.225, 7.0], [0.342, 14.882, 7.0], [4.445, 0.532, 7.0], [4.103, 3.189, 7.0], [3.761, 5.847, 7.0], [3.419, 8.504, 7.0], [3.077, 11.162, 7.0], [2.735, 13.819, 7.0], [2.393, 16.477, 7.0], [6.496, 2.126, 7.0], [6.154, 4.784, 7.0], [5.812, 7.441, 7.0], [5.471, 10.099, 7.0], [5.129, 12.756, 7.0], [4.787, 15.414, 7.0], [8.89, 1.063, 7.0], [8.548, 3.72, 7.0], [8.206, 6.378, 7.0], [7.864, 9.036, 7.0], [7.522, 11.693, 7.0], [7.18, 14.351, 7.0], [6.838, 17.008, 7.0], [10.941, 2.658, 7.0], [10.599, 5.315, 7.0], [10.257, 7.973, 7.0], [9.916, 10.63, 7.0], [9.574, 13.288, 7.0], [9.232, 15.945, 7.0]]}, "structure_after_dft": {"cell_A": [[11.283, 0.0, 0.0], [0.0, 17.54, 0.0], [0.0, 0.0, 28.09]], "symbols": ["Se", "Se", "Pd", "Pd", "Se", "Se", "Se", "Se", "Pd", "Pd", "Se", "Se", "Se", "Se", "Pd", "Pd", "Se", "Se", "Se", "Se", "Pd", "Pd", "Se", "Se", "Se", "Se", "Pd", "Pd", "Se", "Se", "Se", "Se", "Pd", "Pd", "Se", "Se", "Zn", "Zn", "Zn", "Zn", "Zn", "Zn", "Zn", "Zn", "Zn", "Zn", "Zn", "Zn", "Zn", "Zn", "Zn", "Zn", "Zn", "Zn", "Zn", "Zn", "Zn", "Zn", "Zn", "Zn", "Zn", "Zn", "Zn", "Zn", "Zn", "Zn", "Zn", "Zn", "Zn", "Zn", "Zn", "Zn", "Zn", "Zn", "Zn", "Zn", "Zn", "Zn", "Zn", "Zn", "Zn", "Zn", "Zn", "Zn", "Zn", "Zn", "Zn", "Zn", "Zn", "Zn", "Zn", "Zn", "Zn", "Zn", "Zn", "Zn", "Zn", "Zn", "Zn", "Zn", "Zn", "Zn", "Zn", "Zn", "Zn", "Zn", "Zn", "Zn", "Zn", "Zn", "Zn", "Zn", "Zn", "Zn", "Zn", "Zn", "Zn", "Zn", "Zn", "Zn", "Zn", "Zn", "Zn", "Zn", "Zn", "Zn", "Zn", "Zn", "Zn", "Zn", "Zn", "Zn", "Zn", "Zn", "Zn", "Zn", "Zn", "Zn", "Zn", "Zn", "Zn", "Zn", "Zn", "Zn", "Zn", "Zn", "Zn", "Zn", "Zn", "Zn", "Zn", "Zn", "Zn", "Zn", "Zn", "Zn", "Zn", "Zn", "Zn", "Zn", "Zn", "Zn", "Zn", "Zn", "Zn", "Zn", "Zn", "Zn", "Zn", "Zn", "Zn", "Zn", "Zn", "Zn", "Zn", "Zn", "Zn", "Zn", "Zn", "Zn", "Zn", "Zn", "Zn", "Zn", "Zn", "Zn", "Zn", "Zn", "Zn", "Zn", "Zn", "Zn", "Zn", "Zn", "Zn", "Zn", "Zn", "Zn", "Zn", "Zn", "Zn"], "positions_A": [[9.834, 9.374, 20.878], [11.446, 12.307, 21.007], [12.03, 10.126, 20.082], [14.884, 13.091, 20.026], [12.604, 13.756, 19.458], [14.215, 10.872, 19.326], [9.847, 15.273, 21.037], [11.429, 18.218, 20.978], [12.034, 15.994, 20.213], [14.894, 18.929, 20.154], [12.67, 19.596, 19.42], [14.229, 16.701, 19.43], [9.852, 21.124, 20.928], [11.394, 24.041, 20.883], [12.044, 21.839, 20.102], [14.897, 24.767, 20.091], [12.666, 25.409, 19.35], [14.298, 22.51, 19.435], [15.545, 9.461, 20.772], [17.089, 12.338, 20.751], [17.706, 10.152, 19.871], [20.563, 13.068, 20.16], [18.385, 13.795, 19.341], [20.009, 10.842, 19.319], [15.531, 15.27, 20.867], [17.09, 18.189, 20.922], [17.713, 16.006, 20.06], [20.547, 18.915, 20.087], [18.299, 19.621, 19.409], [19.982, 16.649, 19.4], [15.507, 21.129, 20.997], [17.097, 24.08, 20.938], [17.687, 21.854, 20.143], [20.52, 24.736, 19.953], [18.256, 25.398, 19.257], [19.91, 22.456, 19.325], [0.006, -0.009, 16.48], [2.05, 1.595, 16.586], [1.71, 4.268, 16.51], [1.362, 6.937, 16.7], [0.999, 9.585, 16.455], [0.669, 12.225, 16.527], [0.337, 14.893, 16.513], [4.457, 0.538, 16.482], [4.112, 3.181, 16.494], [3.773, 5.856, 16.566], [3.443, 8.499, 16.456], [3.078, 11.146, 16.605], [2.743, 13.815, 16.488], [2.408, 16.47, 16.638], [6.497, 2.123, 16.761], [6.151, 4.786, 16.54], [5.824, 7.44, 16.735], [5.489, 10.1, 16.593], [5.118, 12.747, 16.482], [4.799, 15.405, 16.478], [8.903, 1.061, 16.485], [8.554, 3.725, 16.557], [8.212, 6.378, 16.394], [7.873, 9.045, 16.36], [7.516, 11.695, 16.383], [7.178, 14.343, 16.535], [6.838, 17.007, 16.478], [10.939, 2.67, 16.479], [10.621, 5.334, 16.482], [10.238, 7.985, 16.536], [9.898, 10.637, 16.763], [9.573, 13.297, 16.532], [9.23, 15.942, 16.804], [0.57, 1.417, 14.108], [2.621, 3.012, 14.108], [2.279, 5.669, 14.108], [1.938, 8.327, 14.108], [1.596, 10.984, 14.108], [1.254, 13.642, 14.108], [0.912, 16.299, 14.108], [5.015, 1.949, 14.108], [4.673, 4.606, 14.108], [4.331, 7.264, 14.108], [3.989, 9.921, 14.108], [3.647, 12.579, 14.108], [3.305, 15.236, 14.108], [2.963, 0.354, 14.108], [7.066, 3.543, 14.108], [6.724, 6.201, 14.108], [6.382, 8.858, 14.108], [6.04, 11.516, 14.108], [5.698, 14.174, 14.108], [5.357, 16.831, 14.108], [9.46, 2.48, 14.108], [9.118, 5.138, 14.108], [8.776, 7.795, 14.108], [8.434, 10.453, 14.108], [8.092, 13.11, 14.108], [7.75, 15.768, 14.108], [7.408, 0.886, 14.108], [0.228, 4.075, 14.108], [11.169, 6.732, 14.108], [10.827, 9.39, 14.108], [10.485, 12.047, 14.108], [10.143, 14.705, 14.108], [9.802, 17.362, 14.108], [0.0, 0.0, 11.793], [2.052, 1.594, 11.793], [1.71, 4.252, 11.793], [1.368, 6.91, 11.793], [1.026, 9.567, 11.793], [0.684, 12.225, 11.793], [0.342, 14.882, 11.793], [4.445, 0.532, 11.793], [4.103, 3.189, 11.793], [3.761, 5.847, 11.793], [3.419, 8.504, 11.793], [3.077, 11.162, 11.793], [2.735, 13.819, 11.793], [2.393, 16.477, 11.793], [6.496, 2.126, 11.793], [6.154, 4.784, 11.793], [5.812, 7.441, 11.793], [5.471, 10.099, 11.793], [5.129, 12.756, 11.793], [4.787, 15.414, 11.793], [8.89, 1.063, 11.793], [8.548, 3.72, 11.793], [8.206, 6.378, 11.793], [7.864, 9.036, 11.793], [7.522, 11.693, 11.793], [7.18, 14.351, 11.793], [6.838, 17.008, 11.793], [10.941, 2.658, 11.793], [10.599, 5.315, 11.793], [10.257, 7.973, 11.793], [9.916, 10.63, 11.793], [9.574, 13.288, 11.793], [9.232, 15.945, 11.793], [0.57, 1.417, 9.486], [2.621, 3.012, 9.486], [2.279, 5.669, 9.486], [1.938, 8.327, 9.486], [1.596, 10.984, 9.486], [1.254, 13.642, 9.486], [0.912, 16.299, 9.486], [5.015, 1.949, 9.486], [4.673, 4.606, 9.486], [4.331, 7.264, 9.486], [3.989, 9.921, 9.486], [3.647, 12.579, 9.486], [3.305, 15.236, 9.486], [2.963, 0.354, 9.486], [7.066, 3.543, 9.486], [6.724, 6.201, 9.486], [6.382, 8.858, 9.486], [6.04, 11.516, 9.486], [5.698, 14.174, 9.486], [5.357, 16.831, 9.486], [9.46, 2.48, 9.486], [9.118, 5.138, 9.486], [8.776, 7.795, 9.486], [8.434, 10.453, 9.486], [8.092, 13.11, 9.486], [7.75, 15.768, 9.486], [7.408, 0.886, 9.486], [0.228, 4.075, 9.486], [11.169, 6.732, 9.486], [10.827, 9.39, 9.486], [10.485, 12.047, 9.486], [10.143, 14.705, 9.486], [9.802, 17.362, 9.486], [0.0, 0.0, 7.098], [2.052, 1.594, 7.098], [1.71, 4.252, 7.098], [1.368, 6.91, 7.098], [1.026, 9.567, 7.098], [0.684, 12.225, 7.098], [0.342, 14.882, 7.098], [4.445, 0.532, 7.098], [4.103, 3.189, 7.098], [3.761, 5.847, 7.098], [3.419, 8.504, 7.098], [3.077, 11.162, 7.098], [2.735, 13.819, 7.098], [2.393, 16.477, 7.098], [6.496, 2.126, 7.098], [6.154, 4.784, 7.098], [5.812, 7.441, 7.098], [5.471, 10.099, 7.098], [5.129, 12.756, 7.098], [4.787, 15.414, 7.098], [8.89, 1.063, 7.098], [8.548, 3.72, 7.098], [8.206, 6.378, 7.098], [7.864, 9.036, 7.098], [7.522, 11.693, 7.098], [7.18, 14.351, 7.098], [6.838, 17.008, 7.098], [10.941, 2.658, 7.098], [10.599, 5.315, 7.098], [10.257, 7.973, 7.098], [9.916, 10.63, 7.098], [9.574, 13.288, 7.098], [9.232, 15.945, 7.098]]}}], "run_times": ["starting structure from the learned potential PET-MAD, 2 runs (168 to 201 atoms): 97 to 130 s each on 16 vCPUs (Intel Xeon).", "r²SCAN+rVV10 relaxation in our DFT code, 2 runs (168 to 201 atoms): 1,362 to 1,527 s each on 60 vCPUs (AMD EPYC).", "r²SCAN+rVV10 single point in our DFT code, 2 runs (168 to 201 atoms): 258 to 548 s each on 60 vCPUs (Intel Xeon).", "r²SCAN+rVV10 single points on the whole and its two parts in our DFT code, 2 runs (168 to 201 atoms): 597 to 690 s each on 60 vCPUs (AMD EPYC)."]}